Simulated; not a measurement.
{"formula": "AgCr(SO4)2", "space_group": "C2/m", "property": "magnetic ground state among collinear orders", "method": {"name": "r²SCAN+U (U = 1 eV on Cr)", "program": "dft", "known_error": "On oxides and halides with a U in our tests, it told rightly whether a magnet has a net moment or is an antiferromagnet in 158 of 184, missed measured ordered moments by 0.3 μB on average, and gave an order to 10 of 11 that really have none. Its competing phases and elements may have used one too. Put on one zero, their energies agreed within 0.13 meV per atom in nine of ten, but about one magnetic run in fifty ended in another state."}, "notes": ["The moments are spins alone, and a site's is that within a sphere whose radius is about 0.4 of its atom's shortest bond.", "In our tests on oxides, the gap in r²SCAN with a U missed measured ones by 0.5 eV on average, and was about as often too wide as too narrow."], "caution": "Some of these results are doubtful; see the notes after them.", "structure": {"cell": {"a": 7.998, "b": 5.16, "c": 7.249, "beta": 91.18}, "sites": [["Ag", "2a", 0, 0, 0], ["Cr", "2c", 0, 0, 0.5], ["S", "4i", 0.3597, 0, 0.7135], ["O", "4i", 0.2401, 0, 0.5556], ["O", "4i", 0.2852, 0, 0.893], ["O", "8j", 0.0305, 0.2657, 0.3044]], "relaxed_in": "r²SCAN+U (U = 1 eV on Cr)", "starting_structure": "a calculated one from the Materials Project"}, "values": {"magnetic_order": "antiferromagnetic", "kind_of_order_is_decided_in_this_method": true, "net_moment_μB_per_formula_unit": 0.0, "site_moments_μB": {"Cr": [2.43, -2.43]}, "list_of_orders": [{"order": "the ground state's order (spins opposed in half of the Cr–Cr pairs at 4.76 Å and none at 7.25 Å)", "energy_meV_per_magnetic_atom": -2.7}, {"order": "spins opposed in half of the Cr–Cr pairs at 4.76 Å and all at 7.25 Å", "energy_meV_per_magnetic_atom": -2.7}, {"order": "parallel spins", "energy_meV_per_magnetic_atom": 0}, {"order": "spins opposed in none of the Cr–Cr pairs at 4.76 Å and all at 7.25 Å", "energy_meV_per_magnetic_atom": 0.1}, {"order": "spins opposed in all of the Cr–Cr pairs at 4.76 Å and all at 7.25 Å", "energy_meV_per_magnetic_atom": 1.2}]}, "ground_state": {"method": "r²SCAN+U", "program": "dft", "energy_above_hull_meV_per_atom": 0}, "notes_on_the_results": {"notes": ["By their coarse meshes of k-points, the list's energies can be several meV off.", "Spins are opposed in half of the Cr–Cr pairs at 4.76 Å and in all at 5.16 Å. The spins form alternating (110) layers, 4.3 Å apart.", "This is the lowest state found from seven collinear starts. The list's distances and energies, per Cr, are from rougher runs with fewer k-points, on the structure relaxed from parallel spins. With the full k-points, and relaxed only where that promised a gain, this state lies 2.7 meV per Cr below parallel spins. Relaxing this order promised next to no gain, so its structure is the one to which the parallel start relaxed. The list leaves out further states, from +1.3 up."]}}